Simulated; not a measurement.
{"formula": "SrCuSb", "space_group": "P6_3/mmc", "property": "electric field gradients and quadrupole couplings", "method": {"name": "r²SCAN+rVV10", "program": "dft", "known_error": "In our tests on 74 crystals, 83 quadrupole couplings of various elements lay typically 10% from the measured ones, and within 25% four times in five, though small ones can be far off."}, "notes": ["The gradients are for atoms at rest. Vzz is the tensor's principal value of largest size. A coupling is the size of eQVzz/h, for the isotope's tabulated quadrupole moment Q (Stone, IAEA, INDC(NDS)-0833, 2021).", "Spin–orbit coupling is left out, which can move the gradients at and beside Sb. In our tests it moved some heavy elements' by next to nothing, and Bi's in Bi₂Se₃ by over half."], "caution": "The crystal's structure or ground state is in some doubt; see the notes after the results.", "structure": {"cell": {"a": 4.494, "c": 8.807}, "sites": [["Sr", "2a", 0, 0, 0], ["Cu", "2c", "1/3", "2/3", 0.25], ["Sb", "2d", "1/3", "2/3", 0.75]], "relaxed_in": "r²SCAN+rVV10", "starting_structure": "a calculated one from the Materials Project"}, "values": {"sites": {"Sr": {"Vzz_1e21_V_per_m2": -0.94, "asymmetry": 0.0, "isotope": "87Sr", "quadrupole_coupling_size_MHz": 6.92, "highest_NQR_line_MHz": 1.15}, "Cu": {"Vzz_1e21_V_per_m2": 8.37, "asymmetry": 0.0, "Vzz_axis": "along c", "isotope": "63Cu", "quadrupole_coupling_size_MHz": 44.5, "highest_NQR_line_MHz": 22.3}, "Sb": {"Vzz_1e21_V_per_m2": -6.13, "asymmetry": 0.0, "isotope": "121Sb", "quadrupole_coupling_size_MHz": 80.4, "highest_NQR_line_MHz": 24.1}}}, "ground_state": {"method": "r²SCAN+rVV10", "program": "dft", "energy_above_hull_meV_per_atom": 0, "magnetic_order": "none"}, "notes_on_the_results": {"notes": ["By Löwdin's projections, Cu's d orbitals hold 9.80 electrons, and dxy + dx²−y² − (dxz + dyz)/2 − dz² is −0.03, with z along the axis of Vzz. These counts move charge from anions to cations, so they compare only between sites with like neighbours, and to about 0.03 electron. A positive imbalance makes Vzz more positive, but uneven p orbitals, which aren't counted, often outweigh it.", "The remaining notes are on the crystal's structure and ground state.", "In r²SCAN+rVV10, a gap as narrow as this crystal's is often half the real one, or less."]}, "run_times": {"this_property": ["r²SCAN+rVV10 single point with electric field gradients (6 atoms, 726 k-points): 7 s on 4 vCPUs (AMD EPYC).", "r²SCAN+rVV10 single point (6 atoms, 726 k-points): 8 s on 4 vCPUs (AMD EPYC).", "Together these used 60 vCPU-seconds."]}}